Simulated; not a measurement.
{"formula": "SrCo2In5", "space_group": "Immm", "property": "Bader charges", "method": {"name": "r²SCAN, with Bader's analysis of the density", "program": "our DFT code", "known_error": "In our tests on over 100 crystals, our DFT code's and VASP's mean charges of an element differed by 0.01 e in the median, and by about 0.3 e at most, in perchlorates, where our DFT code's match a calculation with all the electrons."}, "notes": ["Sites are numbered by element in the order of the structure's list, and are given only where an element's atoms differ by 0.05 e or more.", "A Bader charge is not an oxidation state: in a salt it's usually smaller, and in an alloy it also counts how the atoms share the space.", "Our own script averages the atoms' charges, and gives any maximum of the density on a bond between two like atoms of a non-metal or metalloid to those atoms.", "Electrons between the atoms, as in an electride, count as an atom's unless the density has a maximum there.", "The remaining notes are on the crystal's structure and ground state.", "r²SCAN puts the magnetic metals Cr, Fe and Co too low in energy beside many of their compounds, so one that has been made can seem unstable, most of all where that element is among its competing phases.", "r²SCAN can give a metal moments that are too large, or that the real one lacks, and can choose the wrong order."], "caution": "The crystal's structure or ground state is in some doubt; see the notes after the results.", "values": {"mean_charges_e": {"Sr": 1.4, "Co": -0.42, "In": -0.11}, "charges_of_unlike_sites_e": {"In1": -0.08, "In2": -0.12}, "mean_basin_volumes_Å3": {"Sr": 21.2, "Co": 18.1, "In": 24.9}}, "structure": {"cell": {"a": 4.314, "b": 7.802, "c": 10.802}, "sites": [["Sr", "2a", 0, 0, 0], ["Co", "4j", 0.5, 0, 0.263], ["In", "2d", 0.5, 0, 0.5], ["In", "8l", 0, 0.1969, 0.3435]], "relaxed_in": "r²SCAN", "starting_structure": "a guess, made by putting other elements into a known structure and scaling its cell"}, "ground_state": {"method": "r²SCAN", "program": "our DFT code", "energy_above_hull_meV_per_atom": 134, "magnetic_order": "antiferromagnetic"}, "notes_on_the_results": {"notes": ["The remaining notes are on the crystal's structure and ground state.", "In its magnetic order, a distortion strains the crystal by up to 0.3% and shifts atoms by up to 0.01 Å, which is averaged out in the structure that is given."]}, "run_times": {"this_property": ["Our DFT code, r²SCAN single point with Bader charges (16 atoms, 288 k-points, spin-polarised): 85 s on 16 vCPUs (AMD EPYC)."]}}